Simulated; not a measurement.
{"formula": "Sr3MnTiO7", "space_group": "I4mm", "property": "lattice thermal conductivity", "of": {"temperature_K": 600}, "method": {"name": "the phonons' Boltzmann equation with three-phonon, four-phonon and isotope scattering but none by spins, and wave-like tunnelling between branches, on forces from r²SCAN+U", "program": "The DFT code, phono3py 4.13 and FourPhonon 1.3, with our own scripts for the force constants", "known_error": "In our test of r²SCAN near 300 K on 7 crystals with such strongly damped phonons, it was typically a factor of 1.4 from the measured value, and mostly too low. None of those was a metal or a magnet, or held hydrogen."}, "notes": ["The crystal is taken as perfectly ordered, and any mixing of its elements on one kind of site, as in a solid solution, would usually lower the conductivity, and greatly if their masses differ widely.", "The conductivity is a mean over directions, for the perfect lattice as it is at 0 K, whether or not that survives to this temperature.", "The force constants were fitted to the forces in 58 randomly displaced supercells, with Born charges found by perturbation theory with PBEsol+U, on the crystal as relaxed in that, with a U of 3.9 eV on Mn.", "The strongest bonds set the cubic forces' share, which says little of a loosely held atom.", "The carriers' medians are weighted by the heat that each mode carries, and that of the free path needn't be the product of the other two. These medians follow whichever modes still carry the heat, so more scattering can raise them.", "Branches are counted from the lowest at each wavevector.", "The phonons' mesh has 726 wavevectors, and a listed mode's share of the heat is that of all its equivalent wavevectors together. The modes nearest Γ also stand for the longer waves that the mesh misses, so their shares, and those of the lowest frequencies, depend on the mesh. The four-phonon rates are sampled at random, so the lifetime and share of a mode that is scattered mostly that way can be far off.", "Tunnelling between branches is in the conductivity, and is left out of the shares of the heat and of the medians.", "An element's sites are numbered in the order in which the structure lists them.", "The heat capacity and the diffusivity too are the vibrations' alone.", "Wavevectors q are in the reciprocal axes of the conventional cell.", "The remaining notes are on the crystal's structure and ground state.", "In our tests on oxides, the gap in r²SCAN with a U missed measured ones by 0.5 eV on average, and was about as often too wide as too narrow.", "r²SCAN+U can choose the wrong magnetic order, or give one to a crystal that really has none."], "caution": "Some of these results are doubtful; see the notes after them.", "values": {"conductivity_W_per_m_K": 3.3, "conductivity_by_axis_W_per_m_K": {"a": 3.9, "b": 3.9, "c": 2.1}, "isotopically_pure_conductivity_W_per_m_K": 3.3, "conductivity_in_100_nm_grains_W_per_m_K": 2.9, "conductivity_by_axis_within_one_100_nm_grain_W_per_m_K": {"a": 3.5, "b": 3.5, "c": 1.7}, "frequency_below_which_heat_is_carried_in_100_nm_grains_cm-1": {"50%": 118, "90%": 394}, "percent_of_heat_by_the_lowest_three_branches_in_100_nm_grains": 45, "lattice_thermal_diffusivity_mm2_per_s": 1.1, "isochoric_heat_capacity_MJ_per_m3_K": 3.12, "heat_carriers": {"median_free_path_nm": 5.4, "median_speed_km_per_s": 3.8, "median_lifetime_ps": 1.8, "percent_of_heat_capacity_that_carries_half_the_heat": 1.2}, "frequency_below_which_heat_is_carried_cm-1": {"50%": 90, "90%": 386}, "percent_of_heat_by_frequency_cm-1": {"0 to 50": 24, "50 to 100": 29, "100 to 150": 9, "150 to 200": 7, "200 to 250": 5, "250 to 300": 3, "300 to 350": 8, "350 to 400": 8, "400 to 450": 2, "over 450": 5}, "percent_of_heat_by_branch": {"1": 18, "2": 20, "3": 16, "4": 2, "5": 2, "6": 1, "7 to 36": 41}, "modes_that_carry_the_most_heat": [{"branch": 3, "at": "q = (1/11, 0, 1/3)", "equivalent_wavevectors": 8, "frequency_cm-1": 67, "speed_km_per_s": 6.5, "lifetime_ps": 6.8, "percent_of_heat": 5.8}, {"branch": 1, "at": "q = (1/11, 0, 0)", "equivalent_wavevectors": 4, "frequency_cm-1": 31, "speed_km_per_s": 4.0, "lifetime_ps": 20, "percent_of_heat": 4.3}, {"branch": 2, "at": "q = (1/11, 0, 1/3)", "equivalent_wavevectors": 8, "frequency_cm-1": 41, "speed_km_per_s": 4.0, "lifetime_ps": 11, "percent_of_heat": 3.6}, {"branch": 3, "at": "q = (1/11, 0, 0)", "equivalent_wavevectors": 4, "frequency_cm-1": 56, "speed_km_per_s": 6.7, "lifetime_ps": 5.4, "percent_of_heat": 3.2}, {"branch": 2, "at": "q = (1/11, 0, 0)", "equivalent_wavevectors": 4, "frequency_cm-1": 35, "speed_km_per_s": 4.2, "lifetime_ps": 12, "percent_of_heat": 2.9}, {"branch": 3, "at": "q = (0, 0, 1/3)", "equivalent_wavevectors": 2, "frequency_cm-1": 39, "speed_km_per_s": 7.0, "lifetime_ps": 12, "percent_of_heat": 2.3}, {"branch": 1, "at": "q = (0, 0, 1/3)", "equivalent_wavevectors": 2, "frequency_cm-1": 22, "speed_km_per_s": 3.8, "lifetime_ps": 37, "percent_of_heat": 2.1}, {"branch": 2, "at": "q = (0, 0, 1/3)", "equivalent_wavevectors": 2, "frequency_cm-1": 22, "speed_km_per_s": 3.8, "lifetime_ps": 37, "percent_of_heat": 2.1}], "heat_capacity_weighted_anharmonic_linewidth_percent_of_frequency": 6.5, "cubic_forces_at_classical_thermal_displacements_percent_of_harmonic": 20, "four_phonon_percent_of_heat_carrying_phonons_scattering": 15, "tunnelling_percent_of_conductivity": 25}, "structure": {"cell": {"a": 3.854, "c": 20.213}, "sites": [["Sr", "2a", 0, 0, 0], ["Sr", "2a", 0, 0, 0.1797], ["Sr", "2a", 0, 0, 0.3682], ["Mn", "2a", 0, 0, 0.5853], ["Ti", "2a", 0, 0, 0.7792], ["O", "2a", 0, 0, 0.4912], ["O", "2a", 0, 0, 0.6799], ["O", "2a", 0, 0, 0.8763], ["O", "4b", 0, 0.5, 0.0865], ["O", "4b", 0, 0.5, 0.2782]], "relaxed_in": "r²SCAN+U (U = 1.7 eV on Mn and 1.4 eV on Ti)", "starting_structure": "a calculated one, made by putting other elements into a structure from the Materials Project or the Crystallography Open Database and relaxing it with the learned potential PET-OMat"}, "ground_state": {"method": "r²SCAN+U", "program": "dft", "energy_above_hull_meV_per_atom": 11, "magnetic_order": "antiferromagnetic"}, "notes_on_the_results": {"notes": ["The forces are those of the antiferromagnetic state that was calculated, at 0 K. Its spins then have less symmetry than the crystal, so the fit averages the force constants over their domains, and misses the harmonic forces by 1.4%. Heat that the spins carry is left out, and so is their scattering of phonons. That scattering would lower the lattice's part, above all where the spins are disordered. In our test at 300 K, MnF₂, MnO and MnTe, and NiO and Fe₂O₃ with a U, came out at 0.7 to 1.4 times their measured conductivities, but Cr₂O₃ at 3.4 times.", "The conductivity would be 15% higher without four-phonon scattering, and 2% lower in the relaxation-time approximation.", "Our own correction for the longest sound waves, which phono3py's mesh samples poorly, gives 9% of the conductivity.", "The grains' walls are taken to scatter every phonon. The conductivity in grains includes 0.84 W/(m K) of tunnelling, which was calculated again with the walls' scattering added to the modes' widths. The values by axis within one grain include tunnelling.", "Tunnelling isn't calculated again for the mean values without four-phonon scattering and with one isotope of each element, but is held at 0.84 W/(m K).", "By the fitted force constants, the lowest optical mode at Γ is 100 cm⁻¹, moving the atoms mostly perpendicular to c, with 73% of its kinetic energy on Sr (43% on Sr3 and 30% on Sr1) and 11% on O; and the lowest mode of the waves that double the cell, at the zone-boundary point q = (0, 0, 1), is 53 cm⁻¹, moving the atoms mostly perpendicular to c, with 55% of its kinetic energy on Sr (32% on Sr2 and 12% on Sr3), 23% on O, 12% on Mn and 11% on Ti. A mode can be low because its atoms are heavy, so these shares needn't show which atom is held most loosely.", "At 600 K its phonons are strongly damped. Heat then also shifts their frequencies, which is left out, and can change the value by a third or more.", "A separate calculation of its harmonic spectrum, by frozen waves, found no imaginary mode at its own wavevectors."]}, "run_times": {"this_property": ["Drawing of randomly displaced supercells: 2 s on 4 vCPUs (AMD EPYC).", "r²SCAN+U single point, 62 runs (spin-polarised): from 30 s (72 atoms, 12 k-points) to 2.4 min (120 atoms, 12 k-points) on 16 vCPUs (AMD EPYC), summing to 67 min.", "PBEsol+U single point (24 atoms, 36 k-points, spin-polarised): 26 s on 4 vCPUs (AMD EPYC).", "PBEsol+U single point, 2 runs (24 atoms, spin-polarised): 15 s (128 k-points) and 20 s (160 k-points) on 16 vCPUs (AMD EPYC).", "PBEsol+U relaxation (24 atoms, 64 k-points, spin-polarised, 5 steps): 17 s on 16 vCPUs (AMD EPYC).", "PBEsol+U single point with band energies, 2 runs (24 atoms, 128 k-points, spin-polarised): 16 s (bands at 8 k-points) and 35 s (bands at 99 k-points) on 16 vCPUs (AMD EPYC).", "PBEsol+U DFPT permittivity and Born charges with their ground state (24 atoms, 128 k-points, further k-points of its own for the field's response, spin-polarised): 2.4 min on 16 vCPUs (AMD EPYC).", "phono3py and FourPhonon, phonon Boltzmann transport with three-phonon scattering and randomly sampled four-phonon processes, after a fit of force constants to given forces (12 atoms, 726 three-phonon q-points): 6.7 min on 16 vCPUs (AMD EPYC).", "Together these used 21 vCPU-hours."]}}